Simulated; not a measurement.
{"subject": "Diffusion of Mg in place of Si, with one Si vacancy, along the (114)[1-10] symmetric tilt boundary of WSi2 (C11b)", "series": ["Vacancies, alone or with a guest, diffusing along the (114)[1-10] symmetric tilt boundary of WSi2 (C11b), in which the moving element changes", "Diffusion of Mg in place of Si, with one Si vacancy, along grain boundaries of WSi2 (C11b), in which the boundary changes"], "method": "Plane-wave PAW r²SCAN, at a cutoff of 330 eV, with no spin–orbit coupling, zero-point energy, tunnelling or entropy. The periodic cell has 144 sites and one defect, 9.1 Å from its images. Its size is fixed, as are the atoms at its second boundary, 12.0 Å away. The perfect crystal's cell has 81 sites, and meshes that are about as dense. The perfect crystal's lowest form was also relaxed in r²SCAN in a cell of 432 sites. That changes its lowest energy by -0.76 eV in r²SCAN, -0.66 eV in PBEsol and -0.64 eV in RPBE, and the segregation energies count from there. The perfect crystal's barriers are still the smaller cell's. A learned potential proposed the defect's forms and the hops between them, some of several atoms at once, within about 4.5 Å of the boundary. An optimiser of ours then relaxed on r²SCAN's forces the forms that might be lowest, and the forms and saddles of the lowest routes, aiming at 0.03 eV/Å, on 4 k-points and with a Gaussian smearing of 0.25 eV. Those runs had no spin. It passed by those of the host's hops that the potential, corrected by the case's DFT results, put about 0.3 eV or more under their route's top. Hops in which atoms pass from site to site in a ring round the cell, or that take an antisite about half its width from the rest of the defect, were left out. Each relaxed hop was traced from end to end, in steps that move no atom by more than about 1 Å, so a short one may have no points but its ends and its top. No frequencies were calculated. Each energy is a single point on 29 k-points, with a search for lower electronic states, extrapolated from a smearing of 0.15 eV. There the program solves a few k-points and interpolates to the rest, and the search's trials take a coarser mesh. The other methods are such single points on r²SCAN's deciding structures, on 29 k-points, scaled to their own volume of WSi2: PBEsol (330 eV, lengths × 0.9988) and RPBE (330 eV, lengths × 1.011). Lengths, charges and moments are r²SCAN's. A route is a chain of hops that carries Mg on without end, at least partly along the named direction, and its migration barrier is its highest point over that defect's lowest form. A guest and its vacancy or extra atom travel together, within about half the cell's width, so routes on which they part are left out. Of the host's atoms only Si was sent from site to site, so forms and routes with antisites weren't sought, though any that turned up count. They could raise or lower the barrier. Each migration barrier counts from the lowest state in its own cell, so where the boundary binds the mover it can have a higher one than the crystal and still carry more.", "known_errors": "In random cases without a gap, a second search, twice as hard and on another potential, changed the easiest direction's value by 0.03 eV on average (2% of the mean value), and by over 0.1 eV in 4 of 32, and the other direction's by 0.02 eV on average (1% of the mean value), and by over 0.1 eV in 3 of 32. In tests, mostly of metals' grain boundaries, a new search in a cell of about twice the area changed the easiest direction's value by 0.15 eV on average (8% of the mean value), and by over 0.1 eV in 7 of 12, and the other direction's by 0.13 eV on average (6% of the mean value), and by over 0.1 eV in 3 of 11. One ordered boundary or interface at 0 K isn't a real one, which is more disordered and has many routes. In MoSi2 and WSi2 a defect's energy can converge slowly with the cell's size. So a weak binding's sign may differ at a lower coverage. ", "lab_check": "Too few measurements could be compared to pass or fail our migration barriers in conducting compounds. The mean error of r²SCAN was 1.56 eV for 3 loosely measured activation energies of guests in films of TiN (205% of their size, with all of ours too high). Such measurements disagree widely, and a film may have open gaps between its grains.", "clean_boundary": {"method": "r²SCAN", "crystal": "C11b", "disorientation_deg": 81.48, "energy_J_m2": 2.038, "excess_volume_A": 0.17, "work_of_separation_J_m2": 3.56, "roomiest_hole_radius_A": 2.04, "roomiest_hole_radius_in_the_bulk_A": 1.74, "repeat_in_coincidence_cells": 1, "found_by": "A search of 1,028 trials on interatomic potentials, ranked by the learned PET-MAD, varied the grains' slide, the boundary's number of atoms and its repeat, at the crystal's composition. r²SCAN relaxed the lowest candidates, and this is the lowest of those that ended soundly, or the simplest that ties with it. Another form lies within 3% of its energy."}, "in_the_perfect_crystal": [{"defect": "Mg in place of Si, with one Si vacancy", "searched": {"PET-MAD": {"starts": 42, "forms": 13, "paths": 23}, "r²SCAN": {"forms": 11, "paths": 2, "further_tops_looked_at": 3}}, "forms": [{"form": "A", "Mg": {"neighbours_A": {"Si": [2.56, 2.57, 2.67, 2.77, 2.89, 2.89], "W": [2.62, 2.64, 2.76, 2.77, 2.96]}, "next_atom_beyond_those_A": 3.37, "Voronoi_volume_A3": 15.6, "from_the_nearest_Si_site_A": 0.3, "Bader_charge_e": 1.58}, "emptiest_Si_site_before_it_was_emptied": {"neighbours_A": {"Si": [2.58, 2.63, 2.63, 2.63, 2.63, 3.21, 3.21, 3.21, 3.21], "W": [2.61, 2.61, 2.61, 2.61, 2.61]}, "next_atom_beyond_those_A": 4.12, "Voronoi_volume_A3": 13.4}, "nearest_atom_to_that_site_now_A": 2.33, "Mg_to_that_A": 2.33, "over_the_lowest_form_eV": {"r²SCAN": 0.0}}, {"form": "B", "Mg": {"neighbours_A": {"Si": [2.57, 2.58, 2.58, 2.62, 2.63, 3.16, 3.16, 3.25], "W": [2.67, 2.71, 2.71, 2.72, 2.72]}, "next_atom_beyond_those_A": 4.03, "Voronoi_volume_A3": 14.0, "from_the_nearest_Si_site_A": 0.04, "Bader_charge_e": 1.58}, "emptiest_Si_site_before_it_was_emptied": {"neighbours_A": {"Si": [2.58, 2.63, 2.63, 2.63, 2.63, 3.21, 3.21, 3.21, 3.21], "W": [2.61, 2.61, 2.61, 2.61, 2.61]}, "next_atom_beyond_those_A": 4.12, "Voronoi_volume_A3": 13.4}, "nearest_atom_to_that_site_now_A": 2.45, "Mg_to_that_A": 3.19, "over_the_lowest_form_eV": {"r²SCAN": 0.49}}], "main_hops": [{"hop": 1, "between_forms": ["A", "A"], "atoms_that_move_A": [["Mg", 2.03]], "Mg_at_the_top": {"neighbours_A": {"W": [2.49, 2.49], "Si": [2.59, 2.59, 2.59, 2.59]}, "next_atom_beyond_those_A": 3.24, "Voronoi_volume_A3": 16.9, "Bader_charge_e": 1.58}, "top_over_its_two_ends_eV": {"r²SCAN": [0.4, 0.4]}, "top_over_the_lowest_form_eV": {"r²SCAN": 0.4}}, {"hop": 2, "between_forms": ["A", "B"], "atoms_that_move_A": [["Si", 2.31]], "Si_at_the_top": {"neighbours_A": {"W": [2.37, 2.41], "Si": [2.51, 2.58, 2.7], "Mg": [2.62]}, "next_atom_beyond_those_A": 3.0, "Voronoi_volume_A3": 16.5, "Bader_charge_e": -0.05}, "top_over_its_two_ends_eV": {"r²SCAN": [0.85, 0.36]}, "top_over_the_lowest_form_eV": {"r²SCAN": 0.85}}], "lowest_route_in_any_direction": {"hops_in_a_repeat": 10, "repeat_A": 4.54, "highest_hop": 2, "migration_barrier_eV": {"r²SCAN": 0.85, "PBEsol": 0.82, "RPBE": 0.78}}}], "at_the_boundary": [{"defect": "Mg in place of Si, with one Si vacancy", "searched": {"PET-MAD": {"starts": 292, "forms": 278, "paths": 484}, "r²SCAN": {"forms": 24, "paths": 16, "further_tops_looked_at": 7}}, "forms": [{"form": "A", "Mg": {"height_A": 0.53, "neighbours_A": {"Si": [2.75, 2.82, 2.97, 3.07, 3.11, 3.17, 3.36, 3.39], "W": [2.82, 2.83, 2.85, 3.01, 3.15, 3.15, 3.23]}, "next_atom_beyond_those_A": 3.58, "Voronoi_volume_A3": 18.3, "from_the_nearest_Si_site_A": 0.84, "Bader_charge_e": 1.61}, "emptiest_Si_site_before_it_was_emptied": {"height_A": 0.21, "neighbours_A": {"Si": [2.33, 2.33, 2.53, 2.56, 2.79, 3.0], "W": [2.45, 2.55, 2.67, 2.94]}, "next_atom_beyond_those_A": 3.39, "Voronoi_volume_A3": 13.5}, "nearest_atom_to_that_site_now_A": 1.57, "Mg_to_that_A": 1.57, "over_the_lowest_form_eV": {"r²SCAN": 0.0}}, {"form": "B", "Mg": {"height_A": 2.44, "neighbours_A": {"Si": [2.6, 2.69, 2.72, 2.72, 2.87, 2.89, 3.22], "W": [2.61, 2.66, 2.78, 2.81, 3.01]}, "next_atom_beyond_those_A": 3.44, "Voronoi_volume_A3": 15.4, "from_the_nearest_Si_site_A": 0.35, "Bader_charge_e": 1.59}, "emptiest_Si_site_before_it_was_emptied": {"height_A": 1.71, "neighbours_A": {"Si": [2.39, 2.54, 2.58, 2.62, 2.79, 2.79], "W": [2.53, 2.55, 2.56, 2.76]}, "next_atom_beyond_those_A": 3.08, "Voronoi_volume_A3": 13.4}, "nearest_atom_to_that_site_now_A": 1.43, "Mg_to_that_A": 2.27, "host_atoms_well_off_their_sites": 1, "over_the_lowest_form_eV": {"r²SCAN": 1.96}}, {"form": "C", "Mg": {"height_A": 1.92, "neighbours_A": {"W": [2.62, 2.67, 2.71, 2.76, 2.81], "Si": [2.67, 2.67, 2.67, 2.67, 2.83, 3.11, 3.13, 3.16, 3.28]}, "next_atom_beyond_those_A": 3.96, "Voronoi_volume_A3": 14.8, "from_the_nearest_Si_site_A": 0.11, "Bader_charge_e": 1.57}, "emptiest_Si_site_before_it_was_emptied": {"height_A": 0.21, "neighbours_A": {"Si": [2.33, 2.33, 2.53, 2.56, 2.79, 3.0], "W": [2.45, 2.55, 2.67, 2.94]}, "next_atom_beyond_those_A": 3.39, "Voronoi_volume_A3": 13.5}, "nearest_atom_to_that_site_now_A": 1.97, "Mg_to_that_A": 3.45, "over_the_lowest_form_eV": {"r²SCAN": 1.97}}, {"form": "D", "Mg": {"height_A": 1.76, "neighbours_A": {"Si": [2.48, 2.51, 2.63, 2.71, 2.72, 2.73, 3.0, 3.11], "W": [2.61, 2.63, 2.7, 3.05]}, "next_atom_beyond_those_A": 3.77, "Voronoi_volume_A3": 14.5, "from_the_nearest_Si_site_A": 0.11, "Bader_charge_e": 1.57}, "emptiest_Si_site_before_it_was_emptied": {"height_A": 2.6, "neighbours_A": {"Si": [2.56, 2.58, 2.58, 2.62, 2.63], "W": [2.58, 2.6, 2.62, 2.62, 2.64]}, "next_atom_beyond_those_A": 3.16, "Voronoi_volume_A3": 13.3}, "nearest_atom_to_that_site_now_A": 1.75, "Mg_to_that_A": 2.53, "host_atoms_well_off_their_sites": 1, "over_the_lowest_form_eV": {"r²SCAN": 2.34}}, {"form": "E", "Mg": {"height_A": 0.14, "neighbours_A": {"Si": [2.32, 2.43, 2.59, 2.69, 2.71], "W": [2.57, 2.74, 2.83, 2.87]}, "next_atom_beyond_those_A": 3.18, "Voronoi_volume_A3": 15.0, "from_the_nearest_Si_site_A": 0.28, "Bader_charge_e": 1.57}, "emptiest_Si_site_before_it_was_emptied": {"height_A": 1.88, "neighbours_A": {"W": [2.49, 2.59, 2.6, 2.73, 2.76], "Si": [2.66, 2.69, 2.7, 2.71, 2.79]}, "next_atom_beyond_those_A": 3.21, "Voronoi_volume_A3": 14.5}, "nearest_atom_to_that_site_now_A": 2.3, "Mg_to_that_A": 3.24, "over_the_lowest_form_eV": {"r²SCAN": 3.82}}], "main_hops": [{"hop": 1, "between_forms": ["D", "B"], "atoms_that_move_A": [["Mg", 2.18], ["Si", 1.13], ["Si", 1.05]], "Mg_at_the_top": {"height_A": 2.0, "neighbours_A": {"W": [2.48, 2.49, 2.98], "Si": [2.51, 2.61, 2.65, 2.68, 2.72]}, "next_atom_beyond_those_A": 3.12, "Voronoi_volume_A3": 16.0, "Bader_charge_e": 1.56}, "top_over_its_two_ends_eV": {"r²SCAN": [0.25, 0.62]}, "top_over_the_lowest_form_eV": {"r²SCAN": 2.58}}, {"hop": 2, "between_forms": ["E", "C"], "atoms_that_move_A": [["Mg", 3.3]], "Mg_at_the_top": {"height_A": 0.4, "neighbours_A": {"Si": [2.27, 2.69, 2.75, 2.93], "W": [2.46, 2.58, 2.8, 2.91]}, "next_atom_beyond_those_A": 3.2, "Voronoi_volume_A3": 16.8, "Bader_charge_e": 1.54}, "top_over_its_two_ends_eV": {"r²SCAN": [0.69, 2.54]}, "top_over_the_lowest_form_eV": {"r²SCAN": 4.51}}], "lowest_route_along_[1-10]": {"hops_in_a_repeat": 12, "repeat_A": {"[1-10]": 4.54, "[22-1]": 0.0}, "highest_hop": 1, "migration_barrier_eV": {"r²SCAN": 2.58, "PBEsol": 2.54, "RPBE": 2.44}}, "lowest_route_along_[22-1]": {"hops_in_a_repeat": 15, "repeat_A": {"[1-10]": 2.27, "[22-1]": 5.99}, "highest_hop": 2, "migration_barrier_eV": {"r²SCAN": 4.51, "PBEsol": 4.43, "RPBE": 4.21}}}], "result": {"in the perfect crystal": {"migration_barrier_eV": {"r²SCAN": 0.85, "PBEsol": 0.82, "RPBE": 0.78}}, "along [1-10]": {"migration_barrier_eV": {"r²SCAN": 2.58, "PBEsol": 2.54, "RPBE": 2.44}}, "along [22-1]": {"migration_barrier_eV": {"r²SCAN": 4.51, "PBEsol": 4.43, "RPBE": 4.21}}, "segregation_energy_eV_negative_if_bound": {"r²SCAN": -3.02, "PBEsol": -2.99, "RPBE": -2.71}, "easiest_top_over_the_lowest_state_in_the_perfect_crystal_eV": {"r²SCAN": -0.44, "PBEsol": -0.45, "RPBE": -0.26}, "easiest_direction_less_the_perfect_crystal_eV": {"r²SCAN": 1.73, "PBEsol": 1.71, "RPBE": 1.67}, "agreement": "The methods agree on the sign. In r²SCAN, PBEsol and RPBE the migration barrier is higher along the boundary. They span 0.06 eV, or 3% of the largest.", "with_the_segregation_energy_counted": {"about": "That difference plus the segregation energy is the change in the activation energy of the flux that this defect carries, while it's dilute and in equilibrium with the perfect crystal. A strongly bound one soon fills its sites, and then gains less. Another defect may carry more.", "easiest_direction_less_the_perfect_crystal_eV": {"r²SCAN": -1.28, "PBEsol": -1.27, "RPBE": -1.04}, "agreement": "The methods agree on the sign. In r²SCAN, PBEsol and RPBE that flux has a lower activation energy along the boundary. They span 0.24 eV, or 19% of the largest."}, "log10_rates": {"about": "The common logarithm of (kT/h) exp(−E/kT), per second, with that migration barrier as E. The prefactor is assumed, and entropies and correlation are left out, so it may be off by a few powers of ten. It's for a defect that is already there.", "at_100_C": {"easiest direction": {"r²SCAN": -22.0, "PBEsol": -21.4, "RPBE": -20.1, "spread": 1.9}, "perfect crystal": {"r²SCAN": 1.4, "PBEsol": 1.8, "RPBE": 2.4, "spread": 1.0}}, "at_400_C": {"easiest direction": {"r²SCAN": -6.2, "PBEsol": -5.9, "RPBE": -5.1, "spread": 1.1}, "perfect crystal": {"r²SCAN": 6.8, "PBEsol": 7.0, "RPBE": 7.3, "spread": 0.5}}}}, "structures": {"of": "Mg in place of Si, with one Si vacancy, at the boundary, relaxed in r²SCAN", "cell_A": [[6.8128, -5.9878, 0.0], [6.8128, 5.9878, 0.0], [0.0, 0.0, 24.0096]], "boundary_at_z_A": 12.0, "symbols": "W W W W W W Si Si Si Si Si Si Si Si Si Si Si Si Si Si Si Si Si Si W W W W W W W W W W W W W W W W W W W W W W W W W W W W W W W W W W W W W W W W W W Si Si Si Si Si Si Si Si Si Si Si Si Si Si Si Si Si Si Si Si Si Si Si Si Si Si Si Si Si Si Si Si Si Si Si Si Si Si Si Si Si Si Si Si Si Si Si Si Si Si Si Si Si Si Si Si Si Si Si Si Si Si Si Si Si Si Si Si Si Si Si Si Si Si Si Si Mg", "lowest_form_A": [[0.14, 4.98, 0.59], [4.12, 0.9, 22.95], [4.68, 4.98, 0.59], [8.66, 0.9, 22.95], [9.22, 4.98, 0.59], [13.2, 0.9, 22.95], [0.85, 2.56, 0.21], [2.73, 1.5, 1.09], [2.54, 4.21, 1.71], [1.9, 0.11, 22.13], [-0.33, 3.46, 22.42], [2.28, 4.47, 23.36], [5.39, 2.56, 0.21], [7.27, 1.5, 1.09], [7.08, 4.21, 1.71], [6.44, 0.11, 22.13], [4.22, 3.46, 22.42], [6.82, 4.47, 23.36], [9.93, 2.56, 0.21], [11.82, 1.5, 1.09], [11.62, 4.21, 1.71], [10.98, 0.11, 22.13], [8.76, 3.46, 22.42], [11.36, 4.47, 23.36], [0.36, 0.75, 2.11], [2.56, 2.48, 3.58], [0.28, 4.19, 5.06], [-2.01, 5.92, 6.53], [2.51, 1.66, 8.05], [0.2, 3.35, 9.49], [-2.06, 5.16, 10.93], [2.23, 0.88, 12.57], [2.08, 5.29, 14.16], [-0.23, 3.47, 15.59], [2.01, 1.78, 17.05], [4.26, 0.06, 18.53], [-0.31, 4.34, 20.03], [1.98, 2.64, 21.5], [4.91, 0.75, 2.11], [7.1, 2.47, 3.57], [4.82, 4.19, 5.06], [2.53, 5.92, 6.54], [7.06, 1.64, 8.03], [4.76, 3.37, 9.5], [2.49, 5.14, 11.02], [6.75, 1.0, 12.54], [6.52, 5.21, 14.11], [4.3, 3.47, 15.58], [6.54, 1.77, 17.06], [8.8, 0.06, 18.55], [4.23, 4.34, 20.04], [6.52, 2.64, 21.5], [9.45, 0.75, 2.11], [11.64, 2.47, 3.57], [9.37, 4.19, 5.06], [7.07, 5.92, 6.54], [11.6, 1.64, 8.04], [9.3, 3.35, 9.46], [7.1, 5.13, 10.98], [11.28, 0.95, 12.58], [11.06, 5.19, 14.09], [8.83, 3.5, 15.58], [11.09, 1.78, 17.07], [13.34, 0.06, 18.54], [8.77, 4.35, 20.04], [11.07, 2.64, 21.5], [0.27, 3.31, 2.6], [0.31, 5.9, 3.08], [2.56, 5.06, 4.11], [0.28, 1.62, 4.56], [2.54, 0.78, 5.59], [2.54, 3.35, 6.06], [0.25, 2.5, 7.07], [0.25, 5.08, 7.55], [2.5, 4.22, 8.58], [0.24, 0.79, 8.99], [0.21, 5.87, 10.1], [2.39, 2.64, 10.63], [0.09, 1.6, 11.37], [-0.14, 1.69, 13.71], [2.04, 2.72, 14.47], [2.04, 0.06, 15.07], [-0.25, 0.91, 16.11], [2.02, 4.35, 16.54], [-0.27, 5.21, 17.54], [-0.27, 2.64, 18.02], [1.98, 3.48, 19.05], [1.98, 0.91, 19.53], [-0.3, 1.76, 20.52], [1.93, 5.21, 20.98], [4.81, 3.31, 2.6], [4.85, 5.9, 3.08], [7.1, 5.06, 4.11], [4.82, 1.62, 4.56], [7.08, 0.77, 5.57], [7.08, 3.35, 6.05], [4.79, 2.51, 7.08], [4.79, 5.08, 7.56], [7.04, 4.24, 8.54], [4.78, 0.8, 8.98], [4.74, 5.88, 10.12], [7.07, 2.54, 10.41], [4.5, 1.6, 11.35], [6.01, 3.38, 12.32], [4.06, 4.41, 13.02], [4.36, 1.72, 13.71], [6.6, 2.62, 14.62], [6.57, -0.0, 14.98], [4.29, 0.9, 16.09], [6.55, 4.34, 16.55], [4.26, 5.21, 17.56], [4.26, 2.64, 18.03], [6.52, 3.48, 19.06], [6.52, 0.9, 19.54], [4.24, 1.75, 20.52], [6.48, 5.21, 20.98], [9.35, 3.31, 2.6], [9.4, 5.9, 3.08], [11.65, 5.06, 4.11], [9.37, 1.62, 4.56], [11.62, 0.77, 5.58], [11.62, 3.35, 6.05], [9.34, 2.5, 7.07], [9.33, 5.08, 7.54], [11.58, 4.24, 8.53], [9.32, 0.77, 9.01], [9.32, 5.9, 10.06], [11.61, 2.54, 10.42], [9.09, 1.6, 11.37], [10.64, 3.38, 12.35], [8.68, 4.44, 13.03], [8.88, 1.77, 13.73], [11.2, 2.65, 14.61], [11.1, 0.06, 15.09], [8.82, 0.91, 16.11], [11.11, 4.34, 16.55], [8.81, 5.21, 17.56], [8.8, 2.64, 18.04], [11.06, 3.48, 19.06], [11.06, 0.91, 19.54], [8.78, 1.76, 20.52], [11.02, 5.21, 20.98], [0.08, 4.16, 12.53]], "top_of_the_easiest_route_A": [[0.14, 4.98, 0.59], [4.12, 0.9, 22.95], [4.68, 4.98, 0.59], [8.66, 0.9, 22.95], [9.22, 4.98, 0.59], [13.2, 0.9, 22.95], [0.85, 2.56, 0.21], [2.73, 1.5, 1.09], [2.54, 4.21, 1.71], [1.9, 0.11, 22.13], [-0.33, 3.46, 22.42], [2.28, 4.47, 23.36], [5.39, 2.56, 0.21], [7.27, 1.5, 1.09], [7.08, 4.21, 1.71], [6.44, 0.11, 22.13], [4.22, 3.46, 22.42], [6.82, 4.47, 23.36], [9.93, 2.56, 0.21], [11.82, 1.5, 1.09], [11.62, 4.21, 1.71], [10.98, 0.11, 22.13], [8.76, 3.46, 22.42], [11.36, 4.47, 23.36], [0.37, 0.74, 2.11], [2.57, 2.45, 3.57], [0.3, 4.16, 5.06], [-1.99, 5.88, 6.53], [2.55, 1.59, 8.02], [0.23, 3.3, 9.49], [-1.99, 5.06, 11.0], [2.3, 0.9, 12.49], [1.94, 5.23, 14.09], [-0.17, 3.63, 15.74], [1.99, 1.81, 17.08], [4.24, 0.08, 18.54], [-0.32, 4.37, 20.06], [1.98, 2.64, 21.51], [4.91, 0.74, 2.11], [7.11, 2.46, 3.57], [4.84, 4.16, 5.06], [2.55, 5.88, 6.53], [7.08, 1.59, 8.02], [4.79, 3.31, 9.48], [2.55, 5.04, 10.96], [6.75, 0.95, 12.57], [6.44, 5.21, 14.04], [4.25, 3.5, 15.57], [6.51, 1.82, 17.07], [8.79, 0.1, 18.55], [4.23, 4.36, 20.04], [6.52, 2.65, 21.5], [9.46, 0.74, 2.11], [11.65, 2.45, 3.57], [9.38, 4.16, 5.05], [7.1, 5.88, 6.53], [11.63, 1.59, 8.01], [9.32, 3.3, 9.44], [7.15, 5.06, 10.97], [11.2, 0.76, 12.39], [11.01, 5.27, 14.09], [8.76, 3.54, 15.58], [11.06, 1.79, 17.1], [13.33, 0.09, 18.53], [8.76, 4.36, 20.04], [11.06, 2.64, 21.51], [0.28, 3.3, 2.6], [0.32, 5.88, 3.08], [2.58, 5.03, 4.1], [0.3, 1.6, 4.55], [2.56, 0.74, 5.56], [2.56, 3.31, 6.04], [0.28, 2.46, 7.07], [0.27, 5.03, 7.55], [2.52, 4.18, 8.52], [0.26, 0.77, 9.03], [0.24, 5.82, 10.1], [2.55, 2.48, 10.4], [-0.07, 1.46, 11.56], [1.34, 3.27, 12.27], [-0.44, 4.49, 13.14], [1.92, 2.62, 14.62], [1.93, 0.1, 15.03], [-0.27, 1.0, 16.1], [2.01, 4.4, 16.57], [-0.3, 5.25, 17.59], [-0.3, 2.68, 18.07], [1.96, 3.51, 19.07], [1.96, 0.92, 19.55], [-0.31, 1.77, 20.52], [1.93, 5.23, 20.98], [4.82, 3.3, 2.6], [4.86, 5.88, 3.08], [7.12, 5.04, 4.11], [4.84, 1.6, 4.55], [7.1, 0.74, 5.56], [7.1, 3.31, 6.04], [4.82, 2.47, 7.06], [4.82, 5.04, 7.53], [7.08, 4.2, 8.52], [4.82, 0.73, 8.98], [4.8, 5.82, 10.05], [7.09, 2.5, 10.4], [4.56, 1.53, 11.36], [5.98, 3.36, 12.26], [4.05, 4.34, 13.09], [4.31, 1.76, 13.73], [6.58, 2.68, 14.6], [6.54, 0.11, 15.12], [4.24, 0.91, 16.12], [6.54, 4.38, 16.53], [4.26, 5.24, 17.55], [4.24, 2.66, 18.04], [6.51, 3.51, 19.05], [6.51, 0.93, 19.54], [4.23, 1.77, 20.52], [6.47, 5.23, 20.97], [9.36, 3.3, 2.6], [9.41, 5.88, 3.08], [11.66, 5.04, 4.1], [9.38, 1.6, 4.55], [11.64, 0.74, 5.56], [11.64, 3.31, 6.04], [9.36, 2.47, 7.05], [9.36, 5.03, 7.53], [11.61, 4.18, 8.54], [9.35, 0.73, 8.97], [9.36, 5.82, 10.07], [11.6, 2.48, 10.44], [9.08, 1.54, 11.34], [10.66, 3.25, 12.52], [8.69, 4.44, 13.06], [8.93, 1.77, 13.72], [11.05, 0.12, 15.01], [8.85, 0.98, 16.08], [11.08, 4.29, 16.46], [8.8, 5.23, 17.54], [8.79, 2.67, 18.03], [11.05, 3.51, 19.04], [11.05, 0.94, 19.52], [8.78, 1.77, 20.52], [11.01, 5.22, 20.98], [-1.09, 2.12, 14.0]]}, "run_times": ["search for forms and paths on the learned potential PET-MAD (143 atoms): 3,562 s on 16 vCPUs (AMD EPYC).", "r²SCAN relaxations of forms, paths and saddles in the DFT code, 8 runs (143 atoms): 9 to 107 s each on one H100.", "force constants on the learned potential PET-MAD, from which DFT's optimiser starts, 7 runs (143 atoms): 38 to 323 s each on 8 vCPUs (AMD EPYC, Intel Xeon).", "search for forms and paths on the learned potential PET-MAD, 10 runs (80 to 143 atoms): 3 to 1,588 s each on 8 vCPUs (AMD EPYC, Intel Xeon).", "r²SCAN single point, with a search for lower electronic states, in the DFT code, 9 runs (143 to 432 atoms): 22 to 51 s each on one H100.", "PBEsol stresses of the perfect crystal, for its lattice, in the DFT code (3 atoms): 22 s on 16 vCPUs (AMD EPYC).", "PBEsol single point, with a search for lower electronic states, in the DFT code, 5 runs (143 to 432 atoms): 17 to 29 s each on one H100.", "RPBE stresses of the perfect crystal, for its lattice, in the DFT code (3 atoms): 25 s on 16 vCPUs (AMD EPYC).", "RPBE single point, with a search for lower electronic states, in the DFT code, 6 runs (143 to 432 atoms): 17 to 31 s each on one H100.", "r²SCAN single point, with a search for lower electronic states, in the DFT code (144 atoms): 21 s on one H200.", "PBEsol single point, with a search for lower electronic states, in the DFT code (144 atoms): 18 s on one H200.", "r²SCAN relaxations of forms, paths and saddles in the DFT code, 6 runs (80 atoms): 192 to 598 s each on 8 vCPUs (AMD EPYC 9755).", "r²SCAN single point, with a search for lower electronic states, in the DFT code, 6 runs (80 to 81 atoms): 194 to 307 s each on 8 vCPUs (AMD EPYC, AMD EPYC 9755).", "PBEsol single point, with a search for lower electronic states, in the DFT code, 4 runs (80 to 81 atoms): 87 to 163 s each on 8 vCPUs (AMD EPYC, AMD EPYC 9755).", "RPBE single point, with a search for lower electronic states, in the DFT code, 4 runs (80 to 81 atoms): 119 to 199 s each on 8 vCPUs (AMD EPYC, AMD EPYC 9755).", "r²SCAN relaxation (80 atoms): 49 s on 8 vCPUs (AMD EPYC 9755).", "r²SCAN relaxation (431 atoms): 16 s on one H100."]}